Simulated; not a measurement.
{"formula": "KZnF3", "space_group": "Pm-3m", "property": "formation and cohesive energy", "units": {"formation energy": "eV per atom", "cohesive energy": "eV per atom"}, "notes": ["The measured volume is a single paper's, mostly at room temperature, and other papers' can differ from it by 1 or 2%.", "These energies are for 0 K, without zero-point motion, and without spin–orbit coupling unless their method names it.", "The starting structure is a measured one from the Crystallography Open Database, with 5 atoms in the primitive cell.", "A method without structure_from relaxed the crystal itself. Its time sums all of its runs on this crystal, with any search of magnetic orders. A method with structure_from starts from that ground state, whose runs its time leaves out, and so does one with relaxed_again_from, which then relaxes the crystal by its own method. Runs on elements and free atoms, which many crystals share, are mostly left out too. Machines differ, so like runs' times can differ severalfold. K-points are counted before symmetry."], "calculated": {"the local density approximation": [{"method": "LDA", "program": "our DFT code", "notes": ["Its PAW files were made for PBE, and in tests two programs' LDA formation energies typically differed by 0.01 eV per atom, and by 0.02 in oxides."], "values": {"formation energy": -2.768}, "volume_above_measured_percent": -5.6, "vCPU_hours": 0.012, "longest_run": "Our DFT code, LDA single point (5 atoms, 128 k-points, spin-polarised): 3 s on 4 vCPUs (AMD EPYC)"}], "GGAs": [{"method": "BLYP", "program": "our DFT code", "values": {"formation energy": -2.639}, "volume_above_measured_percent": 8.5, "vCPU_hours": 0.016, "longest_run": "Our DFT code, BLYP relaxation (5 atoms, 128 k-points, 7 steps): 6 s on 4 vCPUs (AMD EPYC)"}, {"method": "PBE", "program": "our DFT code", "values": {"formation energy": -2.542}, "volume_above_measured_percent": 5.8, "vCPU_hours": 0.012, "longest_run": "Our DFT code, PBE relaxation (5 atoms, 128 k-points, 5 steps): 4 s on 4 vCPUs (AMD EPYC)"}, {"method": "PBEsol", "program": "our DFT code", "values": {"formation energy": -2.557}, "volume_above_measured_percent": 0.2, "vCPU_hours": 0.0089, "longest_run": "Our DFT code, PBEsol single point (5 atoms, 128 k-points, spin-polarised): 2 s on 4 vCPUs (AMD EPYC)"}, {"method": "revPBE", "program": "our DFT code", "values": {"formation energy": -2.437}, "volume_above_measured_percent": 10.8, "vCPU_hours": 0.012, "longest_run": "Our DFT code, revPBE single point (5 atoms, 128 k-points, spin-polarised): 3 s on 4 vCPUs (AMD EPYC)"}, {"method": "RPBE", "program": "our DFT code", "values": {"formation energy": -2.447}, "volume_above_measured_percent": 12.3, "vCPU_hours": 0.013, "longest_run": "Our DFT code, RPBE relaxation (5 atoms, 128 k-points, 6 steps): 5 s on 4 vCPUs (AMD EPYC)"}], "GGAs with dispersion forces": [{"method": "BEEF-vdW", "program": "VASP 6.6.1", "values": {"formation energy": -2.678}, "volume_above_measured_percent": 9.0}, {"method": "optB86b-vdW", "program": "VASP 6.6.1", "values": {"formation energy": -2.696}, "volume_above_measured_percent": 1.8}, {"method": "optB88-vdW", "program": "VASP 6.6.1", "values": {"formation energy": -2.765}, "volume_above_measured_percent": 2.4}, {"method": "PBE+D3", "program": "our DFT code", "values": {"formation energy": -2.584}, "volume_above_measured_percent": 3.4, "vCPU_hours": 0.012, "longest_run": "Our DFT code, PBE+D3 relaxation (5 atoms, 128 k-points, 5 steps): 3 s on 4 vCPUs (AMD EPYC)"}, {"method": "rev-vdW-DF2", "program": "VASP 6.6.1", "values": {"formation energy": -2.672}, "volume_above_measured_percent": 2.3}, {"method": "revPBE+D3", "program": "our DFT code", "values": {"formation energy": -2.511}, "volume_above_measured_percent": 5.9, "vCPU_hours": 0.016, "longest_run": "Our DFT code, revPBE+D3 relaxation (5 atoms, 128 k-points, 5 steps): 5 s on 4 vCPUs (AMD EPYC)"}, {"method": "rVV10", "program": "VASP 6.6.1", "values": {"formation energy": -2.707}, "volume_above_measured_percent": 3.7}, {"method": "vdW-DF-cx", "program": "VASP 6.6.1", "values": {"formation energy": -2.625}, "volume_above_measured_percent": 1.6}, {"method": "vdW-DF2", "program": "VASP 6.6.1", "values": {"formation energy": -2.818}, "volume_above_measured_percent": 8.5}, {"method": "vdW-DF3-opt2", "program": "VASP 6.6.1", "values": {"formation energy": -2.7}, "volume_above_measured_percent": 1.3}], "meta-GGAs": [{"method": "LAK", "program": "VASP 6.6.1", "values": {"formation energy": -2.981}, "volume_above_measured_percent": 0.4}, {"method": "MS2", "program": "VASP 6.6.1", "values": {"formation energy": -2.512}, "volume_above_measured_percent": -0.2}, {"method": "revTPSS", "program": "VASP 6.6.1", "notes": ["In our tests this functional took one or more elements, which it isn't run on, to energies that seem too low by over 0.1 eV per atom. A compound could do the same."], "values": {"formation energy": -2.494}, "volume_above_measured_percent": 2.6}, {"method": "r²SCAN", "program": "our DFT code", "values": {"formation energy": -2.836, "cohesive energy": 3.83}, "volume_above_measured_percent": -0.3, "vCPU_hours": 0.012, "longest_run": "Our DFT code, r²SCAN relaxation (5 atoms, 128 k-points, 4 steps): 3 s on 4 vCPUs (Intel Xeon)"}, {"method": "r²SCAN", "program": "VASP 6.6.1", "values": {"formation energy": -2.841, "cohesive energy": 3.81}, "volume_above_measured_percent": -0.1}, {"method": "r²SCAN+D3", "program": "our DFT code", "values": {"formation energy": -2.859}, "volume_above_measured_percent": -1.4, "vCPU_hours": 0.016, "longest_run": "Our DFT code, r²SCAN+D3 single point (5 atoms, 128 k-points, spin-polarised): 3 s on 4 vCPUs (AMD EPYC)"}, {"method": "r²SCAN+D4", "program": "our DFT code", "values": {"formation energy": -2.852}, "volume_above_measured_percent": -0.9, "vCPU_hours": 0.013, "longest_run": "Our DFT code, r²SCAN+D4 single point (5 atoms, 128 k-points, spin-polarised): 3 s on 4 vCPUs (AMD EPYC)"}, {"method": "r²SCAN+rVV10", "program": "our DFT code", "values": {"formation energy": -2.875, "cohesive energy": 3.93}, "volume_above_measured_percent": -1.7, "vCPU_hours": 0.022, "longest_run": "Our DFT code, r²SCAN+rVV10 relaxation (5 atoms, 128 k-points, 4 steps): 8 s on 4 vCPUs (AMD EPYC)"}, {"method": "SCAN", "program": "VASP 6.6.1", "values": {"formation energy": -2.834}, "volume_above_measured_percent": -1.5}], "hybrid functionals": [{"method": "B3LYP", "program": "our DFT code", "values": {"formation energy": -2.813}, "volume_above_measured_percent": 4.2, "vCPU_hours": 0.084, "longest_run": "Our DFT code, B3LYP relaxation (5 atoms, 54 k-points, 5 steps): 11 s on 16 vCPUs (AMD EPYC)"}, {"method": "HSE06", "program": "our DFT code", "values": {"formation energy": -2.705}, "volume_above_measured_percent": 2.1, "vCPU_hours": 0.12, "longest_run": "Our DFT code, HSE06 relaxation (5 atoms, 54 k-points, 4 steps): 19 s on 16 vCPUs (AMD EPYC)"}, {"method": "HSE06+D3", "program": "our DFT code", "values": {"formation energy": -2.754}, "volume_above_measured_percent": -0.7, "vCPU_hours": 0.11, "longest_run": "Our DFT code, HSE06+D3 relaxation (5 atoms, 54 k-points, 4 steps): 13 s on 16 vCPUs (Intel Xeon)"}, {"method": "HSEsol", "program": "our DFT code", "values": {"formation energy": -2.729}, "volume_above_measured_percent": -2.0, "vCPU_hours": 0.084, "longest_run": "Our DFT code, HSEsol relaxation (5 atoms, 54 k-points, 4 steps): 10 s on 16 vCPUs (AMD EPYC)"}, {"method": "PBE0", "program": "our DFT code", "values": {"formation energy": -2.716}, "volume_above_measured_percent": 1.9, "vCPU_hours": 0.09, "longest_run": "Our DFT code, PBE0 relaxation (5 atoms, 54 k-points, 4 steps): 9 s on 16 vCPUs (AMD EPYC)"}, {"method": "r²SCAN0", "program": "our DFT code", "values": {"formation energy": -2.937}, "volume_above_measured_percent": -1.9, "vCPU_hours": 0.11, "longest_run": "Our DFT code, r²SCAN0 relaxation (5 atoms, 54 k-points, 4 steps): 14 s on 16 vCPUs (Intel Xeon)"}, {"method": "r²SCANh", "program": "our DFT code", "values": {"formation energy": -2.878}, "volume_above_measured_percent": -0.9, "vCPU_hours": 0.09, "longest_run": "Our DFT code, r²SCANh relaxation (5 atoms, 54 k-points, 4 steps): 12 s on 16 vCPUs (Intel Xeon)"}]}, "without_a_value": [{"methods": ["AM05 in VASP"], "why": "It ran, and gave no value of this that we count. Its report says: Elemental F couldn't be calculated in AM05, so there is no formation energy."}, {"methods": ["OFR2 in VASP"], "why": "Our set-up doesn't run it."}]}